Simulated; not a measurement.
{"formula": "Ta2SnB", "space_group": "P6_3/mmc", "property": "electric field gradients and quadrupole couplings", "method": {"name": "r²SCAN", "program": "dft", "known_error": "In our tests on 74 crystals, 83 quadrupole couplings of various elements lay typically 10% from the measured ones, and within 25% four times in five, though small ones can be far off."}, "notes": ["The gradients are for atoms at rest. Vzz is the tensor's principal value of largest size. A coupling is the size of eQVzz/h, for the isotope's tabulated quadrupole moment Q (Stone, IAEA, INDC(NDS)-0833, 2021).", "Spin–orbit coupling is left out, which can move the gradients at and beside Ta and Sn. In our tests it moved some heavy elements' by next to nothing, and Bi's in Bi₂Se₃ by over half.", "The remaining notes are on the crystal's structure and ground state.", "r²SCAN puts grey tin, the reference for Sn, about 0.1 eV per atom too far below white tin, the metal (against the real difference in Mehl et al., arXiv:2010.07168). So a metal's formation energy can be about 0.1 eV too high for each Sn atom, as our fit to measured intermetallics also finds, with a wide scatter. That changes its energy above the hull only where elemental Sn is a competing phase."], "caution": "Some of these results are doubtful; see the notes after them.", "structure": {"cell": {"a": 3.267, "c": 13.971}, "sites": [["Ta", "4f", "1/3", "2/3", 0.5869], ["Sn", "2c", "1/3", "2/3", 0.25], ["B", "2a", 0, 0, 0]], "relaxed_in": "r²SCAN", "starting_structure": "a calculated one from the Open Quantum Materials Database"}, "values": {"sites": {"Ta": {"Vzz_1e21_V_per_m2": 8.76, "asymmetry": 0.0, "isotope": "181Ta", "quadrupole_coupling_size_MHz": 671, "highest_NQR_line_MHz": 144}, "Sn": {"Vzz_1e21_V_per_m2": -24.3, "asymmetry": 0.0}, "B": {"Vzz_1e21_V_per_m2": 0.03}}}, "ground_state": {"method": "r²SCAN", "program": "dft", "energy_above_hull_meV_per_atom": 58, "magnetic_order": "none"}, "notes_on_the_results": {"notes": ["By Löwdin's projections, B's p orbital along the axis of Vzz holds 0.95 electrons, and the two across it 0.91 each on average. These counts move charge from anions to cations, so they compare only between sites with like neighbours, and to about 0.03 electron. In our tests an imbalance of under 0.2 electron followed the gradient poorly.", "At Ta and Sn, a coarser mesh of k-points may change the gradient by up to a quarter, or by 0.04 × 10²¹ V/m² where it is small.", "At B the asymmetry comes out as 0.00, with Vzz along c, and 11B's coupling and highest NQR line as 0.025 and 0.013 MHz. Only Vzz is given as a value, and it shows only that the gradient is near zero, since in a metal so small a one may be mostly the k-mesh's noise."]}, "run_times": {"this_property": ["r²SCAN single point with electric field gradients (8 atoms, 3,750 k-points): 10 s on 16 vCPUs (AMD EPYC).", "r²SCAN single point with electric field gradients (8 atoms, 1,805 k-points): 14 s on 4 vCPUs (AMD EPYC).", "r²SCAN single point (8 atoms, 900 k-points): 14 s on 4 vCPUs (AMD EPYC).", "Together these used 4.5 vCPU-minutes."]}}